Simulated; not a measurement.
{"formula": "Ta3Mn2Rh", "space_group": "P4/mmm", "property": "orbital make-up of the electronic states", "method": {"name": "r²SCAN, with Löwdin's projections of the states", "program": "our DFT code", "known_error": "In our tests on 61 crystals, our DFT code and VASP agreed within 0.05 eV on a centre and 1 point on a share nine times in ten, but another choice of orbitals often changes a share by 10 to 60% of itself, and typically moves a centre by 0.1 eV, or by 0.3 for an early metal's d and 0.7 for a metal's p."}, "notes": ["Our DFT code projects the states on free atoms' orbitals, made orthogonal by Löwdin's method, and our own script averages over energy, so counts and shares are approximate.", "A shell's centre is the mean energy of the middle 80% of its filled states, over all its element's atoms, and its marks are the means around their 10% and 90% points. Its count includes its share of the bonds, so a formally empty shell has one too.", "Energies are from the Fermi level, and states are counted down to −12 eV, or −17 for Ta 5d. A shell may have gaps between its marks, so its centre is a mean and needn't be a level. Weight in a distant band can pull a mark far out, and the centre too.", "Densities of states are of both spins, and are converged to about 5%, except beside narrow peaks and in dips. Those at the Fermi level are averaged over about 0.1 eV, so beside a steep edge they take in its tail.", "The rest of the states lies in shells that aren't named, such as most elements' outer s, or in no orbital, as between the atoms. Most metals' empty p shells aren't projected on, so their neighbours' counts and shares take in part of that weight.", "These states are calculated without spin–orbit coupling, which would split Ta 5d."], "caution": "The crystal's structure or ground state is in some doubt; see the notes after the results.", "values": {"filled_shells": {"Ta 5d": {"electrons_per_atom": 3.9, "centre_eV": -3.13, "lower_mark_eV": -5.1, "upper_mark_eV": -1.0}, "Mn 3d": {"electrons_per_atom": 6.0, "centre_eV": -2.21, "lower_mark_eV": -4.0, "upper_mark_eV": -1.0}, "Rh 4d": {"electrons_per_atom": 8.2, "centre_eV": -3.58, "lower_mark_eV": -5.3, "upper_mark_eV": -1.5}}, "states_at_the_fermi_level_per_eV_per_atom": 0.58, "mean_states_per_eV_per_atom_in_ranges_from_the_fermi_level": {"−1.5 to 0 eV": 0.66, "−0.3 to 0 eV": 0.54, "0 to 0.3 eV": 0.69, "0 to 1.5 eV": 1.2}, "shares_at_the_fermi_level_percent": {"Ta 5d": 50, "Mn 3d": 23, "Rh 4d": 18, "the rest": 9}, "states_at_the_fermi_level_per_eV_per_atom_of_its_element": {"Ta 5d": 0.57, "Mn 3d": 0.4, "Rh 4d": 0.61}}, "structure": {"cell": {"a": 3.013, "c": 9.718}, "sites": [["Ta", "1a", 0, 0, 0], ["Ta", "2g", 0, 0, 0.3153], ["Mn", "2h", 0.5, 0.5, 0.1586], ["Rh", "1d", 0.5, 0.5, 0.5]], "relaxed_in": "r²SCAN", "starting_structure": "a calculated one from the Alexandria database"}, "ground_state": {"method": "r²SCAN", "program": "our DFT code", "energy_above_hull_meV_per_atom": 95, "magnetic_order": "antiferromagnetic"}, "notes_on_the_results": {"notes": ["Within 1.5 eV of the Fermi level the density of states, per eV and atom and averaged over about 0.1 eV, is highest (1.90) at +1.15 eV. Within 1.5 eV of the Fermi level it is lowest (0.35) at −0.75 eV.", "The remaining notes are on the crystal's structure and ground state.", "DFT often gives a metal weak moments that the real one lacks, so this one's may not be real."]}, "run_times": {"this_property": ["Our DFT code, r²SCAN single point with density of states (12 atoms, 432 k-points, 1,936-point k-mesh for the density of states, spin-polarised): 51 s on 16 vCPUs (AMD EPYC)."]}}